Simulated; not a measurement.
{"formula": "Fe4Sb3", "space_group": "C2/m", "property": "magnetic ground state among collinear orders", "method": {"name": "r²SCAN", "program": "dft", "known_error": "On metals of V to Ni other than oxides and halides in our tests, it told rightly whether a magnet has a net moment or is an antiferromagnet in 82 of 96, made strong magnets' net moments 14% too large on average, and gave moments to 13 of 22 that have no magnetic order. Its competing phases and elements may have used any of our builds. Put on one zero, their energies agreed within 0.13 meV per atom in nine of ten, but about one magnetic run in fifty ended in another state."}, "notes": ["The moments are spins alone, and a site's is that within a sphere whose radius is about 0.4 of its atom's shortest bond.", "A label such as Fe1 counts that element's sites, in the structure's order.", "The values with spin–orbit coupling rest on a further run, with no atom moved and the spins started along c. All the others leave it out.", "Moments that are too large can reverse the polarisation's sign, as they do in iron.", "r²SCAN puts the magnetic metals Cr, Fe and Co too low in energy beside many of their compounds, so one that has been made can seem unstable, most of all where that element is among its competing phases.", "In our tests r²SCAN made most magnetic metals' net moments too large, a few by over half. A weak moment can be several times too large, and even a large one may not be real."], "caution": "Some of these results are doubtful; see the notes after them.", "values": {"magnetic_order": "ferromagnetic", "kind_of_order_is_decided_in_this_method": true, "net_moment_μB_per_formula_unit": 10.31, "magnetisation_T": 0.97, "site_moments_μB": {"Fe1": 2.6, "Fe2": 2.73, "Fe3": 2.61, "Fe4": 2.87, "Fe5": 2.64, "Sb1": -0.08, "Sb2": -0.08, "Sb3": -0.08}, "spin_polarisation_at_fermi_level_percent": -19, "with_spin_orbit": {"sizes_of_spin_moments_μB": {"Fe": {"from": 2.6, "to": 2.86}}, "net_spin_moment_μB_per_formula_unit": 10.27}, "without_it_on_the_same_k_points": {"sizes_of_spin_moments_μB": {"Fe": {"from": 2.6, "to": 2.86}}, "net_spin_moment_μB_per_formula_unit": 10.27}, "list_of_orders": [{"order": "parallel spins", "energy_meV_per_magnetic_atom": 0}, {"order": "spins opposed in none of the Fe4–Fe5 pairs at 2.41 Å, none of the Fe3–Fe5 pairs at 2.60 Å, none of the Fe1–Fe3 pairs at 2.62 Å and all of the Fe4–Fe4 pairs at 4.07 Å", "energy_meV_per_magnetic_atom": 10.3}, {"order": "spins opposed in none of the Fe4–Fe5 pairs at 2.41 Å, all of the Fe3–Fe5 pairs at 2.60 Å, none of the Fe1–Fe3 pairs at 2.62 Å and none of the Fe4–Fe4 pairs at 4.07 Å", "energy_meV_per_magnetic_atom": 48}, {"order": "spins opposed in all of the Fe4–Fe5 pairs at 2.41 Å, none of the Fe3–Fe5 pairs at 2.60 Å, none of the Fe1–Fe3 pairs at 2.62 Å and half of the Fe4–Fe4 pairs at 4.07 Å", "energy_meV_per_magnetic_atom": 131}]}, "structure": {"cell": {"a": 12.695, "b": 4.01, "c": 10.292, "beta": 108.14}, "sites": [["Fe", "2a", 0, 0, 0], ["Fe", "2c", 0, 0, 0.5], ["Fe", "4i", 0.2071, 0, 0.1564], ["Fe", "4i", 0.396, 0, 0.5396], ["Fe", "4i", 0.4125, 0, 0.3127], ["Sb", "4i", 0.0441, 0, 0.2646], ["Sb", "4i", 0.2223, 0, 0.6516], ["Sb", "4i", 0.3639, 0, 0.031]], "relaxed_in": "r²SCAN", "starting_structure": "a guess, made by putting other elements into a known structure and scaling its cell"}, "ground_state": {"method": "r²SCAN", "program": "dft", "energy_above_hull_meV_per_atom": 102}, "notes_on_the_results": {"notes": ["By their coarse meshes of k-points, the list's energies can be several meV off.", "The polarisation is averaged over about 0.1 eV, and is negative since it favours the minority spin.", "The crystal's relaxation moved far from the starting structure.", "This is the lowest state found from 51 collinear starts. The list's distances and energies, per Fe, are from rougher runs with fewer k-points, on the structure relaxed from parallel spins. With the two compared states relaxed and with the full k-points, the best other state lies 7.9 meV per Fe higher. The list leaves out further states, from +49 up."]}}